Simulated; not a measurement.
{"formula": "AlH7B2P2O13", "space_group": "C2/c", "property": "Bader charges", "method": {"name": "r²SCAN, with Bader's analysis of the density", "program": "our DFT code", "known_error": "In our tests on over 100 crystals, our DFT code's and VASP's mean charges of an element differed by 0.01 e in the median, and by about 0.3 e at most, in perchlorates, where our DFT code's match a calculation with all the electrons."}, "notes": ["Sites are numbered by element in the order of the structure's list, and are given only where an element's atoms differ by 0.05 e or more.", "A Bader charge is not an oxidation state: in a salt it's usually smaller, and in an alloy it also counts how the atoms share the space.", "Our own script averages the atoms' charges, and gives any maximum of the density on a bond between two like atoms of a non-metal or metalloid to those atoms.", "The remaining notes are on the crystal's structure and ground state.", "The gap in r²SCAN is typically 20 to 30% too narrow, by our tests."], "caution": "The crystal's structure or ground state is in some doubt; see the notes after the results.", "values": {"mean_charges_e": {"Al": 2.62, "H": 0.64, "B": 2.46, "P": 3.91, "O": -1.53}, "charges_of_unlike_sites_e": {"O1": -1.2, "O2": -1.36, "O3": -1.62, "O4": -1.61, "O5": -1.6, "O6": -1.5, "O7": -1.61}, "mean_basin_volumes_Å3": {"Al": 3.2, "H": 2.0, "B": 1.1, "P": 2.7, "O": 14.7}}, "structure": {"cell": {"a": 19.118, "b": 6.637, "c": 6.894, "beta": 94.84}, "sites": [["Al", "4c", 0.25, 0.25, 0], ["H", "4e", 0, 0.1854, 0.25], ["H", "8f", 0.0194, 0.2836, 0.8538], ["H", "8f", 0.0539, -0.0188, 0.6575], ["H", "8f", 0.183, 0.0263, 0.2012], ["B", "8f", 0.1179, 0.2649, 0.2351], ["P", "8f", 0.1643, 0.3706, 0.6065], ["O", "4e", 0, 0.8022, 0.25], ["O", "8f", 0.051, 0.1659, 0.1592], ["O", "8f", 0.1106, 0.4742, 0.1768], ["O", "8f", 0.1227, 0.2419, 0.4486], ["O", "8f", 0.1868, 0.2253, 0.7705], ["O", "8f", 0.1766, 0.1657, 0.1531], ["O", "8f", 0.2243, 0.4828, 0.5255]], "relaxed_in": "r²SCAN", "starting_structure": "a calculated one from the Open Quantum Materials Database"}, "ground_state": {"method": "r²SCAN", "program": "our DFT code", "energy_above_hull_meV_per_atom": 7, "magnetic_order": "none"}, "notes_on_the_results": {"notes": ["The remaining notes are on the crystal's structure and ground state.", "The crystal's relaxation moved far from the starting structure."]}, "run_times": {"this_property": ["Our DFT code, r²SCAN single point with Bader charges (50 atoms, 100 k-points): 28 s on 16 vCPUs (Intel Xeon)."]}}